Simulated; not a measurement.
{"series": "direct exchange between the top two layers, as the strain changes (dopant: Ge; crystal: Si; face: (001)-2×1; cover: none)", "what_changes": "the strain", "about": "These values are gathered from the members' own records, and the series may have further members that aren't given here. A pair of members is compared in the methods that have both. The methods disagree on it if two put it in opposite orders, each by more than any stated margin, and it's otherwise too close to tell if one is within that margin. Signs are counted likewise. A percentage is null where the mean size is within the margin. Agreement between methods doesn't show that they're right.", "quantities": [{"quantity": "the barrier from the lowest earlier minimum on the surface to the saddle, in eV", "methods_and_checks": ["Plane-wave PAW DFT on slabs in the DFT code, with no zero-point terms. A learned potential proposed the structures, r²SCAN+rVV10 converged them, and any other method is a single point on those. This sort of step hasn't been checked against measurements. Where 17 of our saddles' energies from the gas were set against experiments, mostly for small molecules on silicon and metals, r²SCAN+rVV10 was off by 0.38 eV on average (70% of their mean size), and too low in 16. On the same structures the error was 0.30 eV (55%) in rev-vdW-DF2, 0.28 eV (51%) in RPBE. RPBE has no dispersion term, so can put a state that dispersion binds, as it does a large adsorbed molecule, far too high. The methods' agreement is therefore also counted without it."], "members": [{"member": "strained by −3.0% in its plane", "note": "Its own record lists a doubt. In one of its states a bare dimer is flat, and the methods disagree on what that costs.", "r²SCAN+rVV10": 1.42, "HSE06-D3(BJ)": 1.61, "rev-vdW-DF2": 1.11, "RPBE": 1.09}, {"member": "strained by −1.5% in its plane", "note": "Its own record lists a doubt. In one of its states a bare dimer is flat, and the methods disagree on what that costs.", "r²SCAN+rVV10": 1.55, "HSE06-D3(BJ)": 1.61, "rev-vdW-DF2": 1.24, "RPBE": 1.29}, {"member": "none", "note": "Its own record lists a doubt. In one of its states a bare dimer is flat, and the methods disagree on what that costs.", "r²SCAN+rVV10": 1.66, "HSE06-D3(BJ)": 1.71, "rev-vdW-DF2": 1.34, "RPBE": 1.39}, {"member": "strained by +1.5% in its plane", "note": "Its own record lists a doubt. In one of its states a bare dimer is flat, and the methods disagree on what that costs.", "r²SCAN+rVV10": 1.8, "HSE06-D3(BJ)": 1.91, "rev-vdW-DF2": 1.58, "RPBE": 1.68}, {"member": "strained by +3.0% in its plane", "note": "Its own record lists a doubt. In one of its states a bare dimer is flat, and the methods disagree on what that costs.", "r²SCAN+rVV10": 1.74, "HSE06-D3(BJ)": 1.84, "rev-vdW-DF2": 1.44, "RPBE": 1.51}], "agreement": {"margin": 0.03, "all methods but RPBE": {"on_each_member's_sign": {"agree": 5, "disagree": 0}, "on_each_pair's_order": {"agree": 9, "disagree": 0, "too_close_to_tell": 1}}, "all methods": {"on_each_member's_sign": {"agree": 5, "disagree": 0}, "on_each_pair's_order": {"agree": 9, "disagree": 0, "too_close_to_tell": 1}}, "HSE06-D3(BJ) against r²SCAN+rVV10": {"on_each_member's_sign": {"agree": 5, "disagree": 0}, "on_each_pair's_order": {"agree": 9, "disagree": 0, "too_close_to_tell": 1}, "mean_difference": 0.102, "mean_absolute_difference_as_percent_of_the_mean_size": 6.2, "mean_absolute_difference_in_changes_between_members_as_percent_of_their_mean_size": 34.7}, "rev-vdW-DF2 against r²SCAN+rVV10": {"on_each_member's_sign": {"agree": 5, "disagree": 0}, "on_each_pair's_order": {"agree": 10, "disagree": 0}, "mean_difference": -0.292, "mean_absolute_difference_as_percent_of_the_mean_size": 17.9, "mean_absolute_difference_in_changes_between_members_as_percent_of_their_mean_size": 22.1}, "RPBE against r²SCAN+rVV10": {"on_each_member's_sign": {"agree": 5, "disagree": 0}, "on_each_pair's_order": {"agree": 10, "disagree": 0}, "mean_difference": -0.242, "mean_absolute_difference_as_percent_of_the_mean_size": 14.8, "mean_absolute_difference_in_changes_between_members_as_percent_of_their_mean_size": 48.4}}}, {"quantity": "the largest rise on the whole way from the reactants to the products, any desorption included, in eV", "methods_and_checks": ["Plane-wave PAW DFT on slabs in the DFT code, with no zero-point terms. A learned potential proposed the structures, r²SCAN+rVV10 converged them, and any other method is a single point on those. This sort of step hasn't been checked against measurements. Where 17 of our saddles' energies from the gas were set against experiments, mostly for small molecules on silicon and metals, r²SCAN+rVV10 was off by 0.38 eV on average (70% of their mean size), and too low in 16. On the same structures the error was 0.30 eV (55%) in rev-vdW-DF2, 0.28 eV (51%) in RPBE. RPBE has no dispersion term, so can put a state that dispersion binds, as it does a large adsorbed molecule, far too high. The methods' agreement is therefore also counted without it."], "members": [{"member": "strained by −3.0% in its plane", "note": "Its own record lists a doubt. In one of its states a bare dimer is flat, and the methods disagree on what that costs.", "r²SCAN+rVV10": 1.42, "HSE06-D3(BJ)": 1.61, "rev-vdW-DF2": 1.11, "RPBE": 1.09}, {"member": "strained by −1.5% in its plane", "note": "Its own record lists a doubt. In one of its states a bare dimer is flat, and the methods disagree on what that costs.", "r²SCAN+rVV10": 1.55, "HSE06-D3(BJ)": 1.61, "rev-vdW-DF2": 1.24, "RPBE": 1.29}, {"member": "none", "note": "Its own record lists a doubt. In one of its states a bare dimer is flat, and the methods disagree on what that costs.", "r²SCAN+rVV10": 1.66, "HSE06-D3(BJ)": 1.71, "rev-vdW-DF2": 1.34, "RPBE": 1.39}, {"member": "strained by +1.5% in its plane", "note": "Its own record lists a doubt. In one of its states a bare dimer is flat, and the methods disagree on what that costs.", "r²SCAN+rVV10": 1.8, "HSE06-D3(BJ)": 1.91, "rev-vdW-DF2": 1.58, "RPBE": 1.68}, {"member": "strained by +3.0% in its plane", "note": "Its own record lists a doubt. In one of its states a bare dimer is flat, and the methods disagree on what that costs.", "r²SCAN+rVV10": 1.74, "HSE06-D3(BJ)": 1.84, "rev-vdW-DF2": 1.44, "RPBE": 1.51}], "agreement": {"margin": 0.03, "all methods but RPBE": {"on_each_member's_sign": {"agree": 5, "disagree": 0}, "on_each_pair's_order": {"agree": 9, "disagree": 0, "too_close_to_tell": 1}}, "all methods": {"on_each_member's_sign": {"agree": 5, "disagree": 0}, "on_each_pair's_order": {"agree": 9, "disagree": 0, "too_close_to_tell": 1}}, "HSE06-D3(BJ) against r²SCAN+rVV10": {"on_each_member's_sign": {"agree": 5, "disagree": 0}, "on_each_pair's_order": {"agree": 9, "disagree": 0, "too_close_to_tell": 1}, "mean_difference": 0.102, "mean_absolute_difference_as_percent_of_the_mean_size": 6.2, "mean_absolute_difference_in_changes_between_members_as_percent_of_their_mean_size": 34.7}, "rev-vdW-DF2 against r²SCAN+rVV10": {"on_each_member's_sign": {"agree": 5, "disagree": 0}, "on_each_pair's_order": {"agree": 10, "disagree": 0}, "mean_difference": -0.292, "mean_absolute_difference_as_percent_of_the_mean_size": 17.9, "mean_absolute_difference_in_changes_between_members_as_percent_of_their_mean_size": 22.1}, "RPBE against r²SCAN+rVV10": {"on_each_member's_sign": {"agree": 5, "disagree": 0}, "on_each_pair's_order": {"agree": 10, "disagree": 0}, "mean_difference": -0.242, "mean_absolute_difference_as_percent_of_the_mean_size": 14.8, "mean_absolute_difference_in_changes_between_members_as_percent_of_their_mean_size": 48.4}}}, {"quantity": "the reaction energy, in eV", "methods_and_checks": ["Plane-wave PAW DFT on slabs in the DFT code, with no zero-point terms. A learned potential proposed the structures, r²SCAN+rVV10 converged them, and any other method is a single point on those. This sort of step hasn't been checked against measurements. Where 17 of our saddles' energies from the gas were set against experiments, mostly for small molecules on silicon and metals, r²SCAN+rVV10 was off by 0.38 eV on average (70% of their mean size), and too low in 16. On the same structures the error was 0.30 eV (55%) in rev-vdW-DF2, 0.28 eV (51%) in RPBE. RPBE has no dispersion term, so can put a state that dispersion binds, as it does a large adsorbed molecule, far too high. The methods' agreement is therefore also counted without it."], "members": [{"member": "strained by −3.0% in its plane", "note": "Its own record lists a doubt. In one of its states a bare dimer is flat, and the methods disagree on what that costs.", "r²SCAN+rVV10": -0.37, "HSE06-D3(BJ)": -0.36, "rev-vdW-DF2": -0.41, "RPBE": -0.44}, {"member": "strained by −1.5% in its plane", "note": "Its own record lists a doubt. In one of its states a bare dimer is flat, and the methods disagree on what that costs.", "r²SCAN+rVV10": -0.35, "HSE06-D3(BJ)": -0.34, "rev-vdW-DF2": -0.39, "RPBE": -0.42}, {"member": "none", "note": "Its own record lists a doubt. In one of its states a bare dimer is flat, and the methods disagree on what that costs.", "r²SCAN+rVV10": -0.33, "HSE06-D3(BJ)": -0.31, "rev-vdW-DF2": -0.38, "RPBE": -0.41}, {"member": "strained by +1.5% in its plane", "note": "Its own record lists a doubt. In one of its states a bare dimer is flat, and the methods disagree on what that costs.", "r²SCAN+rVV10": -0.31, "HSE06-D3(BJ)": -0.29, "rev-vdW-DF2": -0.35, "RPBE": -0.37}, {"member": "strained by +3.0% in its plane", "note": "Its own record lists a doubt. In one of its states a bare dimer is flat, and the methods disagree on what that costs.", "r²SCAN+rVV10": -0.29, "HSE06-D3(BJ)": -0.27, "rev-vdW-DF2": -0.32, "RPBE": -0.33}], "agreement": {"margin": 0.03, "all methods but RPBE": {"on_each_member's_sign": {"agree": 5, "disagree": 0}, "on_each_pair's_order": {"agree": 5, "disagree": 0, "too_close_to_tell": 5}}, "all methods": {"on_each_member's_sign": {"agree": 5, "disagree": 0}, "on_each_pair's_order": {"agree": 5, "disagree": 0, "too_close_to_tell": 5}}, "HSE06-D3(BJ) against r²SCAN+rVV10": {"on_each_member's_sign": {"agree": 5, "disagree": 0}, "on_each_pair's_order": {"agree": 6, "disagree": 0, "too_close_to_tell": 4}, "mean_difference": 0.016, "mean_absolute_difference_as_percent_of_the_mean_size": 4.8, "mean_absolute_difference_in_changes_between_members_as_percent_of_their_mean_size": 15.0}, "rev-vdW-DF2 against r²SCAN+rVV10": {"on_each_member's_sign": {"agree": 5, "disagree": 0}, "on_each_pair's_order": {"agree": 5, "disagree": 0, "too_close_to_tell": 5}, "mean_difference": -0.04, "mean_absolute_difference_as_percent_of_the_mean_size": 12.1, "mean_absolute_difference_in_changes_between_members_as_percent_of_their_mean_size": 20.0}, "RPBE against r²SCAN+rVV10": {"on_each_member's_sign": {"agree": 5, "disagree": 0}, "on_each_pair's_order": {"agree": 5, "disagree": 0, "too_close_to_tell": 5}, "mean_difference": -0.064, "mean_absolute_difference_as_percent_of_the_mean_size": 19.4, "mean_absolute_difference_in_changes_between_members_as_percent_of_their_mean_size": 45.0}}}]}